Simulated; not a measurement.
{"formula": "ScMo4", "space_group": "I4/m", "property": "optical response and colour of a metal", "method": {"name": "r²SCAN", "program": "dft", "known_error": "In our tests on 21 metals, its reflectance near 633 nm missed the measured one by 4 percentage points in the median, but by 19 to 28 in copper, TiN and AuAl₂, and in an earlier test by 38 in VN."}, "notes": ["The spectrum is that of independent particles, without local fields or spin–orbit coupling. The free electrons' damping isn't calculated, but taken as 0.1 eV. The transitions between bands are smeared by 0.1 eV, and their lifetimes, which would smooth peaks and dips, are left out.", "A reflectance is a flat surface's at normal incidence, and the colour is that of its mirror reflection in daylight. They and ε are means over polarisations. The film is free-standing and has that mean ε, and the sunlight is AM1.5G. The sphere is far smaller than the wavelength, and a value for a range is a mean over photon energy. The dip is the lowest clear local minimum from 390 to 750 nm, and its place is only rough.", "The lowest plasmon is taken as the first energy at which ε₁ rises through zero with an ε₂ under 2, or under 5 if that zero is sharp. The strongest peak of energy loss can lie far higher. Over 8 eV ε₁ often grazes zero, so the plasmon can be many eV wide, and another zero could have counted. Its energy hasn't been tested against measurement."], "structure": {"cell": {"a": 7.187, "c": 3.181}, "sites": [["Sc", "2a", 0, 0, 0], ["Mo", "8h", 0.1884, 0.3933, 0]], "relaxed_in": "r²SCAN", "starting_structure": "a calculated one from the Alexandria database"}, "values": {"unscreened_plasma_energy_of_free_electrons_eV": 5.18, "least_unscreened_plasma_energy_over_polarisations_eV": 4.94, "polarisation_of_plasmon_and_onset": "along c", "lowest_plasmon_eV": 10.94, "interband_onset_eV": null, "reflectance_percent": {"450 nm": 57, "550 nm": 59, "633 nm": 61, "650 nm": 62}, "permittivity_at_633_nm": {"ε1": -1.9, "ε2": 31}, "dip_in_reflectance": {"wavelength_nm": 480, "reflectance_percent": 56}, "interband_ε2": {"0.5 eV": 89, "0.75 eV": 57, "1 eV": 41, "1.25 eV": 39, "1.5 eV": 42, "2 eV": 30, "3 eV": 27, "5 eV": 15}, "plasmonic_quality_−ε1/ε2_at_633_nm": 0.06, "colour_CIELAB": {"L*": 81, "a*": 1, "b*": 2, "C*": 2}, "sunlight_absorbed_by_an_opaque_piece_percent": 36, "daylight_through_a_10_nm_film_percent": 15, "width_of_hyperbolic_range_eV": 0.0, "absorption_of_a_small_sphere_in_water_um2_per_um3": {"400 to 700 nm": 9.3, "700 to 1350 nm": 3.5}, "mean_interband_ε2_from_800_to_2500_nm": 51}, "ground_state": {"method": "r²SCAN", "program": "dft", "energy_above_hull_meV_per_atom": 54, "magnetic_order": "none"}, "notes_on_the_results": {"notes": ["The free electrons' plasma energy is 5.18 eV (4.9 across c and 5.6 along c). The plasmon is given for light polarised along c, where the crystal conducts best. That polarisation's ε₁ first rises through zero at 1.19 eV, but with an ε₂ of 39 that is too damped to count as a plasmon. The lowest zero that is sharp, or has little loss, is the plasmon at 10.94 eV.", "For light polarised along c, the ε₂ of the transitions between bands is already over 1 at 0.3 eV, the lowest energy that is looked at, so no onset is given. A clear window, in which it stays under 1 just above the plasmon, is looked for only where the plasmon lies under 5 eV.", "The absorption of a small sphere of it in water has no strong, clear peak between 0.5 and 5 eV, but rises to 30 μm² per μm³ by 5 eV. The sphere's plasmon needs ε₁ near −3.5 and a small ε₂.", "From 2.72 eV to 3.03 eV, ε₁ is negative for one polarisation and positive for another, and that is the widest of several such stretches. But to count as hyperbolic it has to be larger in size than ε₂ in both, and no such range is 0.05 eV wide. Within that stretch it comes nearest at 2.84 eV, where ε is 2.2 + 27i across c and −1.1 + 26i along c."]}, "run_times": {"this_property": ["r²SCAN single point with independent-particle optics (5 atoms, 1,029 k-points, 86 bands, k·p interpolation between the k-points): 62 s on 4 vCPUs (AMD EPYC)."]}}